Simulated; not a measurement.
{"formula": "CaZnAsBr", "space_group": "R-3m", "property": "spin–orbit splittings at the band edges", "method": {"name": "r²SCAN with spin–orbit coupling", "program": "dft", "known_error": "In our tests on 11 semiconductors with no atom heavier than tellurium, r²SCAN's split-off energies were typically 5% under the measured ones (in Carrier and Wei, arXiv:cond-mat/0403409), while its gaps are usually too narrow, and its spin splittings have had only one test against measurement (Sakano et al., arXiv:1205.3005)."}, "notes": ["The bands, and so the gap, were made self-consistent with spin–orbit coupling, with no atom moved.", "The crystal has an inversion, which with time reversal keeps every level twofold, so no band's spins are split.", "Coordinates of k are in the reciprocal axes of the conventional cell.", "The remaining notes are on the crystal's structure and ground state.", "The gap in r²SCAN+rVV10 is typically 20 to 30% too narrow, by our tests."], "caution": "Some of these results are doubtful; see the notes after them.", "values": {"r²SCAN_gap_without_the_coupling_eV": 1.26, "r²SCAN_gap_with_the_coupling_eV": 1.18, "valence_top_at": "Γ", "conduction_bottom_at": "zone-boundary point k = (0, 0, 1.5)", "valence_spin_splitting_meV": 0, "valence_spin_splitting_coefficient_α_eV_Å": 0, "conduction_spin_splitting_meV": 0, "conduction_spin_splitting_coefficient_α_eV_Å": 0}, "structure": {"cell": {"a": 4.148, "c": 39.836}, "sites": [["Ca", "6c", 0, 0, 0.0875], ["Zn", "6c", 0, 0, 0.3106], ["As", "6c", 0, 0, 0.3754], ["Br", "6c", 0, 0, 0.206]], "relaxed_in": "r²SCAN+rVV10", "starting_structure": "a calculated one from the Alexandria database"}, "ground_state": {"method": "r²SCAN+rVV10", "program": "dft", "energy_above_hull_meV_per_atom": 6, "magnetic_order": "none"}, "notes_on_the_results": {"notes": ["Without the coupling, the valence edge at Γ has three levels within 529 meV. With it, the second pair of levels there lies 149 meV lower than the first, and the third 648 meV lower. The closest fit to one threefold level has a split-off energy of 265 meV. That doesn't count as a value, since levels so far apart may be unrelated, and fit by chance.", "Without the coupling, the conduction edge isn't a threefold level that lies clear of the other bands, so it gets no split-off energy."]}, "run_times": {"this_property": ["r²SCAN single point, 2 runs (8 atoms): 7 s (64 k-points) and 10 s (196 k-points) on 4 vCPUs (Intel Xeon).", "r²SCAN single point with band energies, 2 runs (8 atoms, 64 k-points): 7 s (bands at 6 k-points) and 15 s (bands at 48 k-points) on 4 vCPUs (Intel Xeon).", "r²SCAN+SOC single point with band energies (8 atoms, 64 k-points, with a search for the band edges over many further k-points): 8 s on 16 vCPUs (Intel Xeon).", "Together these used 4.7 vCPU-minutes."]}}